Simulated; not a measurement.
{"formula": "Sr4Nb2O9", "space_group": "P6_3/m", "property": "vacancy", "of": {"defect": "O vacancy", "site": ["O", "6h", 0.448, 0.0374, 0.25], "charge": 0}, "method": {"name": "r²SCAN supercell, relaxed in a fixed cell", "program": "dft", "known_error": "In 25 pure metals the vacancy's energy was 0.3 eV from the measured one on average and up to 1.1 eV off, and O's in twelve oxides 0.8 eV and up to 1.9; no alloy or metallic compound was checked, and of magnetic compounds only two oxides, whose O vacancies were 0.3 and 0.9 eV too high."}, "notes": ["It is in a supercell of 90 atoms that repeats every 10.2 Å.", "In the compound the chemical potential of O is at most its element's, and wherever it is lower, the vacancy costs less by as much.", "Only the neutral defect was calculated, though in a crystal with a gap a charged one may cost less.", "An element's sites are numbered in the order in which the structure lists them.", "The remaining notes are on the crystal's structure and ground state.", "In a wide-gap oxide of Ti, V, Nb, Ta, Mo or W, the gap in r²SCAN is typically 0 to 15% below the measured edge of absorption, by our tests."], "structure": {"cell": {"a": 5.883, "c": 15.692}, "sites": [["Sr", "2a", 0, 0, 0.25], ["Sr", "2b", 0, 0, 0], ["Sr", "4f", "1/3", "2/3", 0.1389], ["Nb", "4f", "1/3", "2/3", 0.6542], ["O", "6h", 0.448, 0.0374, 0.25], ["O", "12i", 0.0826, 0.3501, 0.6032]], "relaxed_in": "r²SCAN", "starting_structure": "a calculated one from the Materials Project"}, "values": {"formation_energy_with_its_atom_put_in_its_element_eV": 5.79, "the_same_with_no_atom_moved_eV": 6.23, "element_as": "O₂ molecules", "change_of_net_moment_muB": 0.0}, "ground_state": {"method": "r²SCAN", "program": "dft", "energy_above_hull_meV_per_atom": 0, "magnetic_order": "none"}, "notes_on_the_results": {"notes": ["Of the sites that DFT relaxed, the cheapest is O1.", "Relaxing moves the nearest atoms: 2 Nb by 0.04 Å inwards; 1 Sr by 0.09 Å outwards.", "The crystal's gap in r²SCAN is 4.34 eV, and the vacancy leaves 2.0 electrons in it, about 2.7 eV above the valence band.", "A learned potential (PET-OMat) gave DFT its first guesses, and found no other low minimum by pushing the atoms around this vacancy. From the undistorted crystal, DFT reached the same energy. Also relaxed: another O1, at the same energy (its largest move is O's 0.35 Å and its highest filled level lies about 2.7 eV above the valence band); a third O1, at the same energy (its largest move is O's 0.35 Å and its highest filled level lies about 2.7 eV above the valence band); O2, 0.39 eV higher (its largest move is O's 1.12 Å, its shortest new contact is O–O at 3.20 Å and its highest filled level lies about 2.8 eV above the valence band); another O2, 0.39 eV higher; a third O2, 0.39 eV higher; a fourth O2, 0.40 eV higher; a further O2, 0.40 eV higher; a further O2, 0.40 eV higher.", "The remaining notes are on the crystal's structure and ground state.", "The crystal's relaxation began in space group P-1 with 30 atoms in the primitive cell, and ended within 0.03 Å of the higher symmetry of space group P6_3/m."]}, "run_times": {"this_property": ["The learned potential PET-OMat, relaxations of a supercell with a vacancy (89 atoms, 9 defect positions): 7.7 min on 16 vCPUs (AMD EPYC).", "r²SCAN relaxation in a fixed cell, 26 runs (4 k-points): from 37 s (90 atoms, 8 steps) to 2.3 min (89 atoms, 27 steps) on 16 vCPUs, summing to 32 min.", "r²SCAN single point, 64 runs: from 11 s (89 atoms, 4 k-points) to 52 s (89 atoms, 4 k-points, spin-polarised) on 16 vCPUs, summing to 38 min.", "r²SCAN single point (30 atoms, 12 k-points): 13 s on 4 vCPUs (AMD EPYC).", "Together these used 21 vCPU-hours.", "Its runs, timed or not, include those on the perfect crystal, but not any shared ones behind its element's energy."]}}